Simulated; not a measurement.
{"formula": "Co2O(PO4)", "space_group": "I4_1/amd", "property": "phonon spectrum", "method": {"name": "harmonic phonons by finite displacements in r²SCAN+U", "program": "The DFT code for the forces and phonopy 4.13 for the interpolation, with our own scripts for the force constants and sums", "known_error": "In our tests on crystals that r²SCAN makes magnetic metals, the highest optical frequency at Γ, without any longitudinal shift, was typically 4% from the measured one and at worst 19% (12 crystals), but it gave a stable ferromagnet (hcp Co) a large imaginary mode in two programs."}, "notes": ["The force constants are from frozen waves at 4 distinct wavevectors, on a superlattice that is at least 10 Å across.", "The electrons are smeared by 0.15 eV, which weakens any anomaly that comes from the Fermi surface.", "The sums over the modes are given whether or not the crystal survives to each temperature, and leave out anharmonicity, thermal expansion, the electrons' part and the spins' part.", "The k-points can move a metal's low modes far: in our tests a denser mesh raised one by half in one metal, and made a large imaginary one real in another.", "An instability that the Fermi surface causes between the calculated wavevectors could be missed, as could a weak one to a uniform strain.", "The Debye temperature is that of a Debye spectrum with the same mean frequency, and can lie far from the usual one, which rests on the sound waves.", "Wavevectors q are in the reciprocal axes of the conventional cell.", "The remaining notes are on the crystal's structure and ground state.", "A real form can lie above another if it is made at high pressure or temperature. DFT can also misrank two forms, as r²SCAN puts rutile above anatase, and hcp Co above bcc.", "r²SCAN+U can choose the wrong magnetic order, or give one to a crystal that really has none."], "caution": "Some of these results are doubtful; see the notes after them.", "structure": {"origin_choice": 2, "cell": {"a": 5.371, "c": 12.039}, "sites": [["Co", "8c", 0, 0, 0], ["P", "4b", 0, 0.25, 0.375], ["O", "4a", 0, 0.75, 0.125], ["O", "16h", 0, 0.0098, 0.3059]], "relaxed_in": "r²SCAN+U (U = 2.3 eV on Co)", "starting_structure": "a calculated one from the Materials Project"}, "values": {"has_imaginary_modes": false, "highest_frequency_cm-1": 1051, "optical_frequencies_at_gamma_cm-1": [66, 66, 113, 113, 158, 161, 161, 176, 176, 220, 226, 226, 236, 236, 248, 265, 281, 281, 311, 335, 335, 341, 350, 375, 381, 401, 439, 439, 484, 487, 530, 540, 544, 605, 605, 608, 608, 992, 992, 1000, 1001, 1008, 1011, 1038, 1038], "frequencies_at_zone_boundary_cm-1": {"q = (0, 0, 1)": [71, 71, 92, 92, 120, 120, 156, 156, 159, 159, 162, 162, 195, 195, 242, 242, 261, 261, 284, 284, 318, 318, 328, 328, 329, 329, 353, 353, 408, 408, 476, 476, 520, 520, 534, 534, 592, 592, 619, 619, 992, 992, 998, 998, 1013, 1013, 1039, 1039], "q = (1/2, 0, 1/2)": [80, 86, 103, 104, 126, 139, 150, 158, 184, 195, 195, 207, 208, 214, 241, 246, 261, 263, 270, 286, 297, 323, 328, 331, 344, 348, 351, 361, 407, 423, 451, 488, 513, 518, 524, 544, 589, 613, 616, 618, 972, 994, 1002, 1012, 1013, 1015, 1044, 1051], "q = (1/2, 1/2, 0)": [100, 100, 120, 120, 175, 175, 195, 195, 197, 197, 202, 202, 217, 217, 230, 230, 268, 268, 290, 290, 301, 301, 321, 321, 346, 346, 372, 372, 386, 386, 467, 467, 522, 522, 529, 529, 610, 610, 613, 613, 966, 966, 1000, 1000, 1045, 1045, 1047, 1047]}, "dispersion_cm-1": {"(ζ, 0, 0)": {"ζ = 0": [0, 0, 0, 66, 66, 113, 113, 158, 161, 161, 176, 176, 220, 226, 226, 236, 236, 248, 265, 281, 281, 311, 335, 335, 341, 350, 375, 381, 401, 439, 439, 484, 487, 530, 540, 544, 605, 605, 608, 608, 992, 992, 1000, 1001, 1008, 1011, 1038, 1038], "ζ = 1/2*": [83, 84, 111, 117, 123, 141, 148, 157, 185, 186, 195, 199, 209, 214, 233, 252, 258, 267, 270, 290, 306, 320, 323, 328, 344, 348, 357, 374, 386, 423, 456, 489, 512, 517, 524, 544, 589, 613, 616, 617, 972, 994, 1003, 1011, 1013, 1015, 1044, 1051], "ζ = 1": [71, 71, 92, 92, 120, 120, 156, 156, 159, 159, 162, 162, 195, 195, 242, 242, 261, 261, 284, 284, 318, 318, 328, 328, 329, 329, 353, 353, 408, 408, 476, 476, 520, 520, 534, 534, 592, 592, 619, 619, 992, 992, 998, 998, 1013, 1013, 1039, 1039]}, "(ζ, ζ, 0)": {"ζ = 0": [0, 0, 0, 66, 66, 113, 113, 158, 161, 161, 176, 176, 220, 226, 226, 236, 236, 248, 265, 281, 281, 311, 335, 335, 341, 350, 375, 381, 401, 439, 439, 484, 487, 530, 540, 544, 605, 605, 608, 608, 992, 992, 1000, 1001, 1008, 1011, 1038, 1038], "ζ = 1/4*": [54, 89, 105, 123, 150, 154, 154, 161, 163, 166, 178, 193, 205, 205, 228, 248, 267, 270, 290, 292, 301, 301, 304, 335, 345, 353, 362, 370, 385, 432, 455, 484, 509, 516, 532, 539, 604, 607, 612, 615, 967, 992, 992, 1008, 1030, 1032, 1038, 1042], "ζ = 1/2": [100, 100, 120, 120, 175, 175, 195, 195, 197, 197, 202, 202, 217, 217, 230, 230, 268, 268, 290, 290, 301, 301, 321, 321, 346, 346, 372, 372, 386, 386, 467, 467, 522, 522, 529, 529, 610, 610, 613, 613, 966, 966, 1000, 1000, 1045, 1045, 1047, 1047]}, "(0, 0, ζ)": {"ζ = 0": [0, 0, 0, 66, 66, 113, 113, 158, 161, 161, 176, 176, 220, 226, 226, 236, 236, 248, 265, 281, 281, 311, 335, 335, 341, 350, 375, 381, 401, 439, 439, 484, 487, 530, 540, 544, 605, 605, 608, 608, 992, 992, 1000, 1001, 1008, 1011, 1038, 1038], "ζ = 1/2*": [39, 39, 79, 79, 91, 113, 113, 160, 160, 182, 182, 200, 200, 208, 210, 238, 246, 246, 282, 285, 285, 320, 332, 332, 341, 341, 356, 372, 424, 424, 433, 487, 499, 530, 535, 541, 596, 596, 616, 616, 992, 992, 998, 999, 1011, 1013, 1038, 1038], "ζ = 1": [71, 71, 92, 92, 120, 120, 156, 156, 159, 159, 162, 162, 195, 195, 242, 242, 261, 261, 284, 284, 318, 318, 328, 328, 329, 329, 353, 353, 408, 408, 476, 476, 520, 520, 534, 534, 592, 592, 619, 619, 992, 992, 998, 998, 1013, 1013, 1039, 1039]}}, "density_of_states": {"bin_width_cm-1": 100, "percent_of_modes": [4, 21, 17, 18, 7, 10, 7, 0, 0, 6, 11]}, "mean_frequency_cm-1": 433, "mean_frequency_by_element_cm-1": {"Co": 227, "P": 635, "O": 475}, "debye_temperature_of_the_mean_frequency_K": 831, "widest_gap_cm-1": 342, "branch_groups": [{"branches": 36, "range_cm-1": [0, 544], "kinetic_energy_percent": {"O": 60, "Co": 33}}, {"branches": 4, "range_cm-1": [588, 619], "kinetic_energy_percent": {"O": 70, "P": 27}}, {"branches": 8, "range_cm-1": [961, 1051], "kinetic_energy_percent": {"O": 71, "P": 29}}], "zero_point_energy_meV_per_atom": 80.6, "vibrational_free_energy_meV_per_atom": {"50 K": 80, "100 K": 79, "200 K": 72, "298 K": 57, "600 K": -21, "1000 K": -177}, "vibrational_entropy_J_per_K_mol_atoms": {"50 K": 0.8, "100 K": 3.8, "200 K": 11.0, "298 K": 17.3, "600 K": 31.4, "1000 K": 43.2}, "isochoric_heat_capacity_J_per_K_mol_atoms": {"50 K": 2.2, "100 K": 7.0, "200 K": 13.8, "298 K": 17.5, "600 K": 22.2, "1000 K": 23.8}, "isochoric_specific_heat_at_298_K_J_per_g_K": 0.613, "mean_on_site_force_constant_N_per_m": {"Co": 214, "P": 940, "O": 296}, "rms_displacement_along_one_axis_at_298_K_Å": null, "rms_displacement_along_one_axis_at_0_K_Å": {"Co": 0.039, "P": 0.038, "O": 0.059}, "rms_displacement_by_axis_at_298_K_Å": null}, "ground_state": {"method": "r²SCAN+U", "program": "dft", "energy_above_hull_meV_per_atom": 43, "magnetic_order": "antiferromagnetic"}, "notes_on_the_results": {"notes": ["The zone's boundary is listed only where a wave doubles the cell. The softest mode there has 48% of its kinetic energy on O, 40% on Co and 13% on P, and moves the atoms mostly perpendicular to c. O moves furthest.", "In the interpolation, a few waves near zero frequency give 12% of the atoms' mass-weighted mean square displacement when warm. So the displacements at 298 K are unsettled and may be far off, and those at 0 K and the sums at 50 to 200 K are less sure than the rest.", "It's calculated as a metal, without LO–TO splitting, so if the real crystal has a gap, the top of each band of modes may be too low.", "The forces are those of its calculated antiferromagnetic order at 0 K.", "The dispersion's lines are in the reciprocal axes of the conventional cell, and run from Γ up to the wave that doubles the primitive cell. A point with * is interpolated, which is least sure for the lowest branches, and can make a real mode imaginary. Here the interpolation may well make the lowest modes too soft.", "The remaining notes are on the crystal's structure and ground state.", "Another structure of this formula, one from the Materials Project in space group C2/c, lies 23 meV per atom below the crystal.", "The crystal comes out as a metal with its U, which suits insulators: a U favours moments, and an order of charges or orbitals that would open a gap can be missed."]}, "run_times": {"this_property": ["r²SCAN+U single point, 40 runs (spin-polarised): from 39 s (16 atoms, 512 k-points) to 11 min (32 atoms, 256 k-points) on 16 vCPUs, summing to 2.4 h.", "phonopy, phonon spectrum and thermal properties from given force constants (16 atoms): 2 s on 4 vCPUs (AMD EPYC).", "phonopy, phonon density of states from given force constants (16 atoms): 2 s on 4 vCPUs (AMD EPYC).", "phonopy, phonon dispersion from given force constants (16 atoms): 1 s on 4 vCPUs (AMD EPYC).", "Together these used 38 vCPU-hours."]}}